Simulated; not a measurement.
{"formula": "Y2ScIn3Se6", "space_group": "C2/m", "property": "electronic permittivity and Born charges", "method": {"name": "HSE06 perturbation theory, with the ions held, on the structure from r²SCAN+rVV10", "program": "dft", "known_error": "In our tests of HSE06 on 19 crystals without moments, the electronic permittivity was typically 2% from the measured one, and at worst 35% too low."}, "notes": ["The indices and the reflectance, at normal incidence, hold well below the gap and above the vibrations, and the polarisability is by Clausius and Mossotti's relation. A single permittivity is a mean over directions, and the single index and the reflectance follow from the mean electronic permittivity. The principal indices are listed lowest first, and the birefringence is their spread.", "Tensors have x along a and y in the plane of a and b, and a Born tensor is that of the atom at its site's listed position, with a row for each direction of the field. An element's sites are numbered in the structure's order.", "The structure's stability wasn't tested in HSE06."], "caution": "Some of these results are doubtful; see the notes after them.", "values": {"electronic_permittivity": 8.72, "refractive_index": 2.95, "principal_refractive_indices": [2.865, 2.866, 3.121], "birefringence": 0.256, "reflectance_below_the_gap": 0.244, "electronic_polarisability_Å3_per_formula_unit": 55.7, "electronic_permittivity_tensor": [[8.21, 0, 0], [0, 8.22, 0], [0, 0, 9.74]], "born_charges_e": [{"site": "Y", "mean": 3.64, "tensor": [[4.11, 0, 0], [0, 4.09, 0], [0.01, 0, 2.72]]}, {"site": "Sc", "mean": 3.79, "tensor": [[3.99, 0, -0.01], [0, 4.05, 0], [0.02, 0, 3.31]]}, {"site": "In1", "mean": 2.51, "tensor": [[1.94, 0, 0.17], [0, 1.96, 0], [0.15, 0, 3.62]]}, {"site": "In2", "mean": 2.5, "tensor": [[1.95, 0, -0.08], [0, 1.93, 0], [-0.08, 0, 3.61]]}, {"site": "Se1", "mean": -3.09, "tensor": [[-3.09, 0, 0.06], [0, -2.92, 0], [0.11, 0, -3.27]]}, {"site": "Se2", "mean": -3.1, "tensor": [[-2.97, -0.05, -0.03], [-0.09, -3.06, -0.05], [-0.06, -0.12, -3.26]]}]}, "structure": {"cell": {"a": 7, "b": 12.108, "c": 7.991, "beta": 106.92}, "sites": [["Y", "4g", 0, 0.3336, 0], ["Sc", "2a", 0, 0, 0], ["In", "2d", 0, 0.5, 0.5], ["In", "4h", 0, 0.1699, 0.5], ["Se", "4i", 0.251, 0, 0.7898], ["Se", "8j", 0.2286, 0.1601, 0.2053]], "relaxed_in": "r²SCAN+rVV10", "starting_structure": "a calculated one from the Alexandria database"}, "ground_state": {"method": "r²SCAN+rVV10", "program": "dft", "energy_above_hull_meV_per_atom": 39, "magnetic_order": "none"}, "notes_on_the_results": {"notes": ["Those differ slightly, which adds to the error of any difference between the runs, and can by itself fail a check.", "The field's first k-mesh was too coarse, so HSE06's response is from a finer one.", "Where the gap without exact exchange is narrow or closed, as it is here, HSE06's electronic permittivity can be far off.", "The remaining notes are on the crystal's structure and ground state.", "At its size, the gap in r²SCAN+rVV10 is typically 20 to 40% too narrow, by our tests, and can be under half the real one."]}, "run_times": {"this_property": ["HSE06 single point (12 atoms, 24 k-points): 16 s on 16 vCPUs (AMD EPYC).", "HSE06 DFPT permittivity and Born charges with their ground state (12 atoms, 24 k-points): 11 min on 32 vCPUs (AMD EPYC).", "r²SCAN DFPT permittivity and Born charges with their ground state (12 atoms, 24 k-points): 1.8 min on 16 vCPUs (Intel Xeon).", "r²SCAN DFPT permittivity and Born charges with their ground state (12 atoms, 84 k-points, 288-point k-mesh for the density and further k-points of its own for the field's response): 3.8 min on 16 vCPUs (Intel Xeon).", "HSE06 DFPT permittivity and Born charges with their ground state (12 atoms, 100 k-points, further k-points of its own for the field's response): 6.2 min on 32 vCPUs (AMD EPYC).", "Together these used 11 vCPU-hours."]}}